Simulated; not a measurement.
{"formula": "KNa4SnSb3", "space_group": "P2_1/c", "property": "refractive index and optical absorption", "method": {"name": "r²SCAN+rVV10 by independent particles, moved to HSE06's gap, without excitons, local fields, phonons or spin–orbit coupling", "program": "dft", "known_error": "In our tests on 54 crystals with direct gaps over 1.2 eV, it missed the refractive index measured below the gap by 3% on average, while Abbe numbers were about a quarter too high, and absorption near the edge was often only half the measured."}, "notes": ["If p, d or f levels of Sb form a band edge, spin–orbit coupling mixes them, which can brighten a weak or forbidden transition, though not one that parity forbids, and can shrink the spread between polarisations.", "Coordinates of k are in the reciprocal axes of the conventional cell.", "The remaining notes are on the crystal's structure and ground state.", "Without spin–orbit coupling, a narrow gap in r²SCAN+rVV10 of a compound of Sb, Te, Hg or Tl can be too wide as well as too narrow.", "With spin–orbit coupling a gap in r²SCAN+rVV10 is usually too narrow, so it needn't be nearer the real one than the gap without."], "caution": "Some of these results are doubtful; see the notes after them.", "values": {"refractive_index_at_long_wavelengths": 3.09, "electronic_permittivity": 9.55, "refractive_index_at_589_nm": 3.24, "refractive_index_at_589_nm_by_polarisation": {"along b": 3.0, "at 8° from c": 3.01, "nearly perpendicular to the bc plane": 3.68}, "birefringence_at_long_wavelengths": 0.083, "birefringence_at_589_nm": 0.679, "abbe_number": null, "onset_of_direct_absorption_at_1_per_μm_eV": 1.22, "onset_above_band_gap_eV": 0.35, "onset_of_direct_absorption_at_10_per_μm_eV": 1.58, "direct_absorption_at_589_nm_per_μm": 25, "efficiency_of_an_ideal_solar_cell_0.5_μm_thick_by_direct_absorption_percent": 21.3}, "structure": {"cell": {"a": 9.113, "b": 8.237, "c": 17.21, "beta": 121.56}, "sites": [["K", "4e", 0.0905, 0.0225, 0.4128], ["Na", "4e", 0.1614, 0.1629, 0.082], ["Na", "4e", 0.1702, 0.6268, 0.7414], ["Na", "4e", 0.2272, 0.5489, 0.4066], ["Na", "4e", 0.4304, 0.5074, 0.2584], ["Sn", "4e", 0.4799, 0.1528, 0.4098], ["Sb", "4e", 0.1656, 0.2399, 0.7606], ["Sb", "4e", 0.2311, 0.7117, 0.585], ["Sb", "4e", 0.4864, 0.201, 0.5775]], "relaxed_in": "r²SCAN+rVV10", "starting_structure": "a calculated one from the Materials Project"}, "ground_state": {"method": "r²SCAN+rVV10", "program": "dft", "energy_above_hull_meV_per_atom": 3, "magnetic_order": "none"}, "notes_on_the_results": {"notes": ["Every transition is moved up by 0.27 eV, which makes the least direct gap 1.11 eV, as in HSE06. The band gap in HSE06 is 0.87 eV, and without phonons nothing is absorbed between the two.", "The transition across r²SCAN+rVV10's least direct gap, at a point near k = (0, 0.43, 0), is weak: its Kane energy 2|p|²/m is 0.07 eV, as a mean over polarisations. That is summed over the 2 transitions within about 0.03 eV of the lowest. The first transition at that point whose mean Kane energy is 1 eV or more lies 0.96 eV higher.", "Some polarisation reaches 1 per μm at 1.18 eV, and at 1.26 eV all of them do, a spread of 0.08 eV. The first polarisation lies nearly perpendicular to the ab plane and the last along b, 90° apart.", "Up to 8 eV, the mean ε₂, smoothed by 0.1 eV, has peaks of 7.7 at 2.0 eV and 13 at 3.7 eV.", "Light of 589 nm lies above the direct gap, so the index there is the real part of a complex one, which we haven't tested and which can change fast with the wavelength. The mean index doesn't rise from 656 nm to 486, where it is 3.54 and 3.32, so it has no Abbe number.", "Sunlight (AM1.5G) offers 52.1 mA/cm² above the band gap of 0.87 eV, of which a film 500 nm thick on a mirror, with no reflection at its front, absorbs 40.1 by direct transitions. With only the radiative loss of a perfect absorber with that gap, a film's efficiency would be 21.3%.", "Spin–orbit coupling, which is left out, narrows the least direct gap by 0.09 eV, and may move the onsets by as much.", "The onsets share the error of HSE06's gap. In our tests on 27 semiconductors to which it gave under 1 eV, HSE06 missed the measured gap by 0.2 eV on average.", "The remaining notes are on the crystal's structure and ground state.", "The ground state's band edges weren't searched for again with spin–orbit coupling, so its gap with that may be too wide."]}, "run_times": {"this_property": ["HSE06 single point with band energies (36 atoms, 4 k-points, bands at 7 k-points): 54 s on 32 vCPUs (AMD EPYC).", "r²SCAN+rVV10 single point with independent-particle optics (36 atoms, 36 k-points, 18-point k-mesh for the optics, 399 bands, k·p interpolation between the k-points): 84 s on 16 vCPUs (AMD EPYC).", "r²SCAN+rVV10 single point with independent-particle optics (36 atoms, 36 k-points, 1 k-point for the optics, 57 empty bands): 67 s on 16 vCPUs (AMD EPYC).", "Together these used 69 vCPU-minutes."]}}